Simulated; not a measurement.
{"formula": "ScCl5", "space_group": "P2/m", "property": "relaxed structure and formation energy", "method": {"name": "r²SCAN+rVV10", "program": "dft", "known_error": "On layered crystals in our tests, it missed measured formation enthalpies by 0.08 eV per atom and volumes by 1.9% on average. Its competing phases and elements may have used any of our builds. Put on one zero, their energies agreed within 0.13 meV per atom in nine of ten, but about one magnetic run in fifty ended in another state."}, "notes": ["The hull is built from a list of measured and predicted phases of these elements, in the same method. Most of those were relaxed by a learned potential and then loosely by DFT, which in a few left the potential's cell as it was.", "In our tests the cohesive energies of 22 transition metals missed by 0.4 eV per atom on average, and a compound carries its elements' errors in proportion.", "A label such as Cl1 counts that element's sites, in the structure's order.", "The gap of a halide in r²SCAN+rVV10 is typically 25 to 35% too narrow, by our tests."], "structure": {"cell": {"a": 3.658, "b": 4.992, "c": 9.031, "beta": 93.1}, "sites": [["Sc", "1a", 0, 0, 0], ["Cl", "1b", 0, 0.5, 0], ["Cl", "2m", 0.4756, 0, 0.8131], ["Cl", "2n", 0.0828, 0.5, 0.3967]], "relaxed_in": "r²SCAN+rVV10", "before_relaxation": {"source": "a calculated one from the Alexandria database", "space_group": "Pm", "cell": {"a": 3.71, "b": 4.999, "c": 11.426, "beta": 96.91}, "sites": [["Sc", "1a", 0, 0, 0], ["Cl", "1a", 0.4444, 0, 0.8504], ["Cl", "1a", 0.5556, 0, 0.1496], ["Cl", "1b", 0.0007, 0.5, 0.9996], ["Cl", "1b", 0.4372, 0.5, 0.5844], ["Cl", "1b", 0.5107, 0.5, 0.4145]]}}, "values": {"formation_energy_eV_per_atom": -1.678, "energy_above_hull_meV_per_atom": 65, "cohesive_energy_eV_per_atom": 3.47, "band_gap_eV": 2.6, "gap_is_direct": false, "least_direct_gap_eV": 2.66, "density_g_per_cm3": 2.24, "volume_Å3_per_atom": 27.45, "magnetic_order": "none", "dimensions_of_bonding": 2, "is_polar": false, "nearest_neighbours_Å": {"Cl–Cl": 1.99, "Sc–Cl": 2.49}, "neighbours": {"Sc": "6 Cl (4 at 2.49 and 2 at 2.50 Å) [ScCl₆ octahedron, angles 85 to 95°]", "Cl1": "2 Sc at 2.50 Å (180° apart)", "Cl2": "2 Sc at 2.49 Å (95° apart)", "Cl3": "1 Cl at 1.99 Å"}, "shortest_distances_of_other_pairs_Å": {"Sc–Sc": 3.66}, "lowest_mixture_of_other_formulas": [{"formula": "ScCl3", "space_group": "R-3", "share_of_atoms": 0.667, "formation_energy_eV_per_atom": -2.51, "structure_is_from": "the Materials Project"}, {"formula": "Cl2", "space_group": "Cmce", "share_of_atoms": 0.333, "formation_energy_eV_per_atom": -0.207, "structure_is_from": "the Materials Project"}], "energy_above_that_mixture_meV_per_atom": 65}, "notes_on_the_results": {"notes": ["DFT reaches this structure both by itself and after a learned potential has taken the relaxation's first steps. No distortion of lower symmetry was looked for, except any that an order of spins or orbitals brings, so the crystal may be unstable against one.", "The crystal's relaxation began in space group Pm with 6 atoms in the primitive cell, and ended within 0.03 Å of the higher symmetry of space group P2/m.", "Through its 6 Cl, Sc shares edges with 2 Sc, and corners with 2 Sc (Sc–Cl–Sc 180°).", "The strongest bonds, judged by their lengths, form layers and separate Cl₂ groups, and the shortest contact between those is Cl–Cl at 3.49 Å. That joins two of one kind of part, and not parts of different kinds.", "The formation energy is relative to hcp Sc (ferromagnetic in r²SCAN+rVV10, unlike the real metal; the moments lower that metal by about 40 meV per Sc atom) and Cl₂ molecules.", "No other structure of this formula was found to lie lower.", "No moments survive from a start with parallel spins.", "The band gap is indirect, from a point near k = (0.09, 0.08, −0.5) to the zone-boundary point k = (0.5, 0, −0.5). The least direct gap lies at the zone-boundary point k = (0, 0, 0.5). Here k is in the reciprocal axes of the conventional cell."]}, "run_times": {"relaxation_and_ground_state": ["The learned potential PET-MAD, first guess at the structure, which DFT may not use (6 atoms): 13 s on 4 vCPUs (AMD EPYC).", "r²SCAN+rVV10 single point, 2 runs (6 atoms, 48 k-points, spin-polarised): 12 to 16 s each on 4 vCPUs (Intel Xeon).", "r²SCAN+rVV10 relaxation, 4 runs (6 atoms): from 10 s (60 k-points, 2 steps) to 25 s (36 k-points, 8 steps) on 4 vCPUs (Intel Xeon), summing to 69 s.", "r²SCAN+rVV10 relaxation (6 atoms, 224 k-points, 2 steps): 12 s on 16 vCPUs (Intel Xeon).", "r²SCAN+rVV10 single point with band energies, 3 runs (6 atoms, 60 k-points): from 9 s (bands at 10 k-points) to 20 s (bands at 136 k-points) on 4 vCPUs (Intel Xeon), summing to 43 s.", "Together these used 13 vCPU-minutes."]}}